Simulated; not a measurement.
{"formula": "SrCaBiSbO6", "space_group": "P222", "property": "spin–orbit splittings at the band edges", "method": {"name": "r²SCAN with spin–orbit coupling", "program": "dft", "known_error": "In our tests on 11 semiconductors with no atom heavier than tellurium, r²SCAN's split-off energies were typically 5% under the measured ones (in Carrier and Wei, arXiv:cond-mat/0403409), while its gaps are usually too narrow, and its spin splittings have had only one test against measurement (Sakano et al., arXiv:1205.3005)."}, "notes": ["The bands, and so the gap, were made self-consistent with spin–orbit coupling, with no atom moved.", "Coordinates of k are in the reciprocal axes of the conventional cell.", "The remaining notes are on the crystal's structure and ground state.", "With spin–orbit coupling a gap in r²SCAN is usually too narrow, so it needn't be nearer the real one than the gap without."], "caution": "The crystal's structure or ground state is in some doubt; see the notes after the results.", "structure": {"cell": {"a": 8.337, "b": 8.335, "c": 8.292}, "sites": [["Sr", "1a", 0, 0, 0], ["Sr", "1b", 0.5, 0, 0], ["Sr", "1d", 0, 0, 0.5], ["Sr", "1h", 0.5, 0.5, 0.5], ["Ca", "1c", 0, 0.5, 0], ["Ca", "1e", 0.5, 0.5, 0], ["Ca", "1f", 0.5, 0, 0.5], ["Ca", "1g", 0, 0.5, 0.5], ["Bi", "4u", 0.2501, 0.2544, 0.7489], ["Sb", "4u", 0.2487, 0.2557, 0.2508], ["O", "4u", 0.0174, 0.2273, 0.3042], ["O", "4u", 0.2224, 0.4846, 0.3172], ["O", "4u", 0.3098, 0.2023, 0.4783], ["O", "4u", 0.1927, 0.3051, 0.022], ["O", "4u", 0.2662, 0.0251, 0.1939], ["O", "4u", 0.4777, 0.2971, 0.1966]], "relaxed_in": "r²SCAN", "starting_structure": "a calculated one from the Materials Project"}, "values": {"r²SCAN_gap_without_the_coupling_eV": 2.6, "r²SCAN_gap_with_the_coupling_eV": 2.23, "valence_top_at": "Γ", "conduction_bottom_at": "zone-boundary point k = (0.5, 0.5, 0.5)", "valence_spin_splitting_meV": 0, "valence_spin_splitting_coefficient_α_eV_Å": "under 0.05", "conduction_spin_splitting_meV": 0, "conduction_spin_splitting_coefficient_α_eV_Å": 0.15}, "ground_state": {"method": "r²SCAN", "program": "dft", "energy_above_hull_meV_per_atom": 69, "magnetic_order": "none"}, "notes_on_the_results": {"notes": ["Without the coupling, the valence edge at Γ has three levels within 234 meV. With it, the second pair of levels there lies 14 meV lower than the first, and the third 232 meV lower. The closest fit to one threefold level has a split-off energy of 6.7 meV. That doesn't count as a value, since unrelated levels can fit so small an energy by chance.", "Without the coupling, the conduction edge isn't a threefold level that lies clear of the other bands, so it gets no split-off energy.", "Spins at the valence edge: the band's two branches lie within 1 meV of each other. Near Γ they have no splitting that is linear in k, or one with a coefficient under 0.05 eV Å. The fit gives about 0.028, which is too small to be resolved here.", "Spins at the conduction edge: the band's two branches lie within 1 meV of each other. Near the zone-boundary point k = (0.5, 0.5, 0.5) they part by 2αk, with a linear coefficient α of 0.15 eV Å across [0 0 1] and 0.09 along it. The spins point towards the point or away from it, in a radial pattern. Their component along any one axis makes up at most 61% of their squared length, with each direction of k weighted by its splitting squared. But the spin–orbit field that splits the branches keeps less to one axis than the spins do, since they follow it more fully along some axes than along others. The field's share, which is the largest α² over the sum of α² along α's three principal axes, is 47%, and counts as the overall share. Rashba's pattern makes up 0% of the spins' squared length, with the same weights.", "The remaining notes are on the crystal's structure and ground state.", "The crystal's relaxation moved far from the starting structure.", "Learned potentials relaxed some other structures of this formula and put them higher, and DFT didn't calculate them, so one may still be lower.", "The ground state's band edges weren't searched for again with spin–orbit coupling, so its gap with that may be too wide.", "Without spin–orbit coupling, a wide gap in r²SCAN of an oxide of Bi is typically within about 10% of the measured edge of absorption."]}, "run_times": {"this_property": ["r²SCAN+SOC single point with band energies (40 atoms, 3×3×3 k-mesh, with a search for the band edges over many further k-points): 5.0 min on 16 vCPUs (Intel Xeon)."]}}